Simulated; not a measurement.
{"step": "RuO3(OH)* → RuO4* + H*", "face": "Ru(0001)", "about": "Part of a network of reactions for the thermal atomic layer deposition of Ru on itself. The slab was cut from the crystal at rev-vdW-DF2's lattice (a = 2.711, c = 4.276 Å), and is 6.4 Å thick, with its lowest 50% of atoms held. In rev-vdW-DF2's tests of this slab with Cl, CO and an adatom, a finer k-mesh than the energies' moved an energy of adsorption by up to 0.01 eV (0.5%), a wider cell (where the site was the same) by 0.01 eV (0.6%), and more held layers by 0.07 eV (3.3%), where the percentages are of those energies' mean size.", "method": "Plane-wave PAW DFT in our DFT code. rev-vdW-DF2 made the structures and vibrations, from starts that learned potentials proposed, and r²SCAN+rVV10, optB88-vdW and RPBE are single points on those structures. optB88-vdW is close kin to rev-vdW-DF2, so their agreement shows little, and RPBE has no dispersion, so it binds large fragments too weakly. A star marks what is adsorbed. Each fragment is alone in its cell on a clean face, where a film that grows is crowded and rough. Energies are electronic, with no zero-point energy unless they say so. The slab is Ru64, with its lowest 32 atoms held, in a cell of 1.02 nm² by 22.5 Å, with a dipole correction. Its k-mesh is 2×2 shifted for structures and 3×3 shifted for energies, which are extrapolated from a Gaussian smearing of 0.2 eV. Each energy had a search for lower electronic states. rev-vdW-DF2's also tested for a magnet, and the other methods have spin only where it found one. Wavenumbers are with the slab held still, so by the reduced mass the stretch of a bond to one of its atoms is too low, by up to about half where that atom is much the lighter. Reactants and products are each at their lowest found, and apart, from runs that aren't among those timed here. For a metal complex that any cycle doses, a whole silane, H2, O2, O3 and N2O, that is only among the forms in which it lands from the gas. Atoms count as bonded within 1.22 times the sum of their covalent radii plus 0.1 Å, and hollows of different stacking aren't told apart.", "search": "The learned potential PET-MAD began 18 scans and 40 guesses with the bonds half made, and refined the lowest, which it also tried at 24 other places. Another learned potential climbed from 32 copies of the lowest tops. DFT tried 2 of the lowest paths, and a lower one may exist. Moves between sites and conformers are taken to be faster than the step. One calculator jumped between all these structures, which is the likely cause of any warning on its trajectory's energy.", "known_errors": ["Against 15 barriers of small molecules on Ru, Rh, Ir and NiAl, derived from measurements (three are those of functionals that match molecular beams, one of them RPBE), the mean absolute error was 0.41 eV (46% of the mean size) in rev-vdW-DF2, 0.50 (55%) in r²SCAN+rVV10, 0.35 (39%) in optB88-vdW and 0.16 (18%) in RPBE. On average rev-vdW-DF2 put the 7 from the gas 0.56 eV (77%) too low, the 5 splittings on the surface 0.29 eV (31%) too low and the 3 recombinations 0.28 eV (22%) too high. In rev-vdW-DF2, 29 differences between them of over 0.2 eV (0.87 on average) were 58% off, and 86% had the right sign. So rev-vdW-DF2 missed our pass mark (0.2 eV and 25%, with differences under 50% off and 85% right in sign). RPBE met it. Trends between faces are barely tested. No measured case had a halogen, a precursor or a large ligand, or was on Mo or a silicide.", "In all 26 whole reactions that were checked against tabulated enthalpies (of metal halides, carbonyls and RuO₄), all four methods put the way from the gaseous precursor to the film too far uphill, by a mean 1.6 to 1.9 eV a molecule (47% to 57% of the mean size). Their spread doesn't show this error, and how it's shared among the steps is unknown.", "A random 162 steps were searched again on PET-MAD alone, about three times as hard and from another seed. In rev-vdW-DF2 its top was over 0.1 eV lower (about 14% of a typical barrier) in 24, and that much higher in 11. Only 10 of the lower ones were converged saddles that lead to the products, and those were at most 0.5 eV lower.", "As a test of the program alone, VASP made r²SCAN+rVV10 single points on the same structures for 1099 steps of smaller fragments without spin. Its barriers differed from our DFT code's by a mean 0.004 eV (0.6% of their mean size), and by at most 0.03."], "outcome": "The top is a saddle that was converged on DFT's forces, with a negative curvature along its mode. DFT relaxations from its two sides gave the structures before and after it. Those could stop at 0.05 eV/Å, so either may be a shelf and no true minimum.", "top_above_the_reactants_eV": {"rev-vdW-DF2": 0.92, "r²SCAN+rVV10": 1.01, "optB88-vdW": 0.97, "RPBE": 0.97, "range": "0.09 eV, 9% of their mean size (0.09 eV without RPBE)"}, "reaction_energy_eV": {"rev-vdW-DF2": 0.1, "r²SCAN+rVV10": 0.18, "optB88-vdW": 0.12, "RPBE": -0.01, "range": "0.19 eV, 185% of their mean size (0.08 eV without RPBE)", "signs": "too near zero to tell"}, "rates": {"about": "By transition-state theory, at kT/h over the highest in free energy of the top and the two sides, with no tunnelling, diffusion or count of equivalent paths. Where two fragments meet, a constant is per site, and is to be multiplied by both coverages. The adsorbate's atoms vibrate harmonically on a rigid slab, with imaginary modes and those under 50 cm⁻¹ raised to that, which understates the entropy of what is loosely bound.", "°C": [200, 300, 400], "forward": {"rev-vdW-DF2_zero_point_change_to_the_top_eV": -0.19, "rev-vdW-DF2_prefactor_over_the_top_at_300_°C_per_s": "6.0e+12", "log10_rate_constant_per_s": {"rev-vdW-DF2": [5.0, 6.4, 7.4], "r²SCAN+rVV10": [3.9, 5.5, 6.7], "optB88-vdW": [4.5, 6.0, 7.0], "RPBE": [4.5, 6.0, 7.0], "range": [1.1, 0.9, 0.7], "range_without_RPBE": [1.1, 0.9, 0.7]}}, "backward": {"rev-vdW-DF2_zero_point_change_to_the_top_eV": -0.04, "rev-vdW-DF2_prefactor_over_the_top_at_300_°C_per_s": "8.4e+11", "log10_rate_constant_per_s": {"rev-vdW-DF2": [3.6, 5.1, 6.1], "r²SCAN+rVV10": [3.4, 4.9, 6.0], "optB88-vdW": [3.3, 4.9, 5.9], "RPBE": [1.9, 3.7, 4.9], "range": [1.7, 1.4, 1.2], "range_without_RPBE": [0.3, 0.2, 0.2]}}}, "in_rev-vdW-DF2": {"apart": {"RuO3(OH)*": "Ru to 3 Ru; O to 1 Ru; O to 2 Ru (×3)", "RuO4*": "Ru to 3 Ru; O to 3 Ru (×2); O to 1 Ru (×2)", "H*": "H to 3 Ru"}, "along_the_path": {"before": {"eV_against_the_top_on_the_structures_mesh": -0.93, "parting_O2–H3_Å": 0.98, "bonded": "Ru to 3 Ru; O to 1 Ru; O to 2 Ru (×3)"}, "top": {"eV_against_the_top_on_the_structures_mesh": 0.0, "parting_O2–H3_Å": 1.47, "bonded": "Ru to 3 Ru; O to 1 Ru; H to 1 Ru; O to 2 Ru (×3)"}, "after": {"eV_against_the_top_on_the_structures_mesh": -0.72, "parting_O2–H3_Å": 3.02, "bonded": "Ru to 3 Ru; O to 1 Ru; H to 3 Ru; O to 2 Ru (×3)"}}, "at_the_top": {"bonds_to_the_slab_Å": {"Ru1–Ru(s)": [2.48, 2.5, 2.51], "O2–Ru(s)": [2.02], "H3–Ru(s)": [1.93], "O4–Ru(s)": [2.03, 2.07], "O5–Ru(s)": [2.06, 2.06], "O6–Ru(s)": [1.98, 2.14]}, "own_bonds_Å": {"Ru1–O2": 1.95, "Ru1–O4": 2.07, "Ru1–O5": 2.1, "Ru1–O6": 2.06}, "bader_charge_e": -2.24, "bader_charges_e": {"Ru1": 1.05, "O2": -0.81, "H3": 0.09, "O4": -0.84, "O5": -0.87, "O6": -0.86}, "work_function_eV": {"clean": 5.3, "with_it": 5.47}, "d_band_centre_of_the_bonded_atoms_when_clean_eV": -1.46, "largest_move_of_a_slab_atom_Å": 0.2, "wavenumbers_cm-1": "1187i 135 146 219 232 257 292 306 335 352 367 399 459 493 509 575 738 899", "structure_Å": "Ru1 0.00 0.00 1.87; O2 -0.20 1.93 1.96; H3 -1.49 2.34 1.40; O4 2.05 0.25 1.67; O5 0.57 -2.01 1.67; O6 -2.04 0.01 1.62; Ru(s) 1.53 -0.99 0.16; Ru(s) 0.08 1.62 -0.01; Ru(s) -1.40 -0.97 0.02; Ru(s) -2.66 1.45 0.15; Ru(s) 2.74 1.37 0.08; Ru(s) 0.04 -3.20 0.07"}}, "run_times": ["a search for a fragment's poses with the learned potential PET-MAD (70 atoms): 196 s on 16 vCPUs (AMD EPYC).", "a search for a step's saddles with the learned potential PET-MAD (70 atoms): 769 s on 16 vCPUs (AMD EPYC).", "rev-vdW-DF2 search for a saddle and its ends in our DFT code, with the learned potential PET-MAD choosing the steps (70 atoms): 543 s on 16 vCPUs (AMD EPYC).", "rev-vdW-DF2 relaxation of a slab in our DFT code (64 atoms): 29 s on 16 vCPUs (AMD EPYC).", "rev-vdW-DF2 single point on a slab in our DFT code, with a search for lower electronic states, 3 runs (64 to 70 atoms): 16 to 310 s each on 16 vCPUs (AMD EPYC).", "r²SCAN+rVV10 single point on a slab in our DFT code, with a search for lower electronic states, 2 runs (64 to 70 atoms): 121 to 130 s each on 16 vCPUs (AMD EPYC).", "optB88-vdW single point on a slab in our DFT code, with a search for lower electronic states, 2 runs (64 to 70 atoms): 32 to 45 s each on 16 vCPUs (AMD EPYC).", "RPBE single point on a slab in our DFT code, with a search for lower electronic states, 2 runs (64 to 70 atoms): 24 to 28 s each on 16 vCPUs (AMD EPYC).", "searches for saddles and their ends with a learned potential, and not DFT (70 atoms): 16 s on one shared H100.", "rev-vdW-DF2 force constants of an adsorbate by finite differences in our DFT code (70 atoms): 343 s on 16 vCPUs (AMD EPYC)."]}